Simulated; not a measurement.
{"formula": "NpHI6", "space_group": "C2/m", "property": "band gap", "method": {"name": "HSE06, without phonons or spin–orbit coupling", "program": "dft", "known_error": "We have no test on such magnets, and in our tests on four magnetic dioxides of actinides HSE06 missed the measured gap by 0.3 eV on average."}, "notes": ["Whether the gap is direct is judged in the zone of the magnetic cell, which is twice as large as the crystal's primitive cell and folds its bands.", "Spin–orbit coupling, which is left out, splits a partly filled f shell, and may change this gap markedly.", "The remaining notes are on the crystal's structure and ground state.", "A partly filled 5f shell has several states in r²SCAN, and a calculation can end in one that is up to 0.1 eV per atom above the lowest, with another gap and another ranking of the magnetic orders.", "The ground state's moments on neptunium are the spins alone, without the orbital moments that spin–orbit coupling brings. The real moments on neptunium, and their order, may be quite different, or they may vanish.", "r²SCAN puts the filled 5f levels of neptunium too high and the empty ones too low, so the real gap may be much wider than r²SCAN's, as it was by 1.5 to 2 eV in our tests of three dioxides.", "r²SCAN+rVV10 can choose the wrong magnetic order, or give one to a crystal that really has none."], "values": {"band_gap_eV": 0.49, "gap_type": "indirect", "least_direct_gap_eV": 0.59, "band_gap_with_spin_orbit_eV": null}, "structure": {"cell": {"a": 7.414, "b": 12.53, "c": 7.384, "beta": 114.49}, "sites": [["Np", "2a", 0, 0, 0], ["H", "2c", 0, 0, 0.5], ["I", "4i", 0.2338, 0, 0.7438], ["I", "8j", 0.2539, 0.1633, 0.2517]], "relaxed_in": "r²SCAN+rVV10", "starting_structure": "a calculated one from the Alexandria database"}, "ground_state": {"method": "r²SCAN+rVV10", "program": "dft", "energy_above_hull_meV_per_atom": 90, "band_gap_eV": 0.33, "band_gap_with_spin_orbit_eV": 0.39, "magnetic_order": "antiferromagnetic"}, "notes_on_the_results": {"notes": ["HSE06 with spin–orbit coupling isn't set up here for magnets. The change that the coupling makes in r²SCAN+rVV10 would leave a gap of 0.55 eV, but what it does to this partly filled shell there needn't hold in HSE06."]}, "run_times": {"this_property": ["HSE06 single point with band energies, 2 runs (16 atoms, 18 k-points, bands at 8 k-points, spin-polarised): 19 to 20 min each on 32 vCPUs (Intel Xeon).", "PBEsol+U single point, 2 runs (16 atoms, 4 k-points, spin-polarised): 25 s to 4.0 min each on 4 vCPUs (Intel Xeon).", "PBEsol+U search for the lowest filling of the orbitals (16 atoms, 4 k-points, spin-polarised, light settings): 6.8 min on 4 vCPUs (Intel Xeon).", "Together these used 22 vCPU-hours."]}}